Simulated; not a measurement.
{"formula": "Ba4B2ON4", "space_group": "Cmce", "property": "quasiparticle band gap", "method": {"name": "G₀W₀ from r²SCAN, without phonons or spin–orbit coupling, but for the values that name the coupling", "program": "dft", "known_error": "In our tests on 25 oxides such as SnO₂, CaO and LaAlO₃, G₀W₀ from r²SCAN missed 12 measured band gaps by 0.4 eV on average, either way, and lay 0.3 above 13 edges of absorption."}, "notes": ["For the gap with spin–orbit coupling, each band edge is moved as the coupling moves it in r²SCAN.", "Excitons absorb light below this gap: by some tens of meV in a covalent semiconductor, by up to several tenths of an eV in an oxide, and by 1 to 4 eV where molecular ions or separate groups, such as NO₂⁻ or VO₄³⁻, hold them.", "The DFT code gives the quasiparticle levels, and our own scripts extrapolate them in plane waves and k-points and interpolate them onto a denser mesh of k-points.", "Coordinates of k are in the reciprocal axes of the conventional cell."], "structure": {"cell": {"a": 15.813, "b": 7.295, "c": 7.323}, "sites": [["Ba", "8d", 0.1741, 0, 0], ["Ba", "8f", 0, 0.1936, 0.3065], ["B", "8d", 0.3623, 0, 0], ["O", "4a", 0, 0, 0], ["N", "16g", 0.1342, 0.13, 0.6289]], "relaxed_in": "r²SCAN", "starting_structure": "a measured one from the Crystallography Open Database"}, "values": {"band_gap_eV": 4.47, "gap_type": "indirect", "valence_top_at": "zone-boundary point k = (0.5, 0.5, 0.5)", "conduction_bottom_at": "near k = (0.03, 0.16, 0)", "least_direct_gap_eV": 4.71, "least_direct_gap_at": "near k = (0.03, 0.16, 0)", "numerical_error_eV": 0.08, "quasiparticle_weight_at_valence_top": 0.76, "quasiparticle_weight_at_conduction_bottom": 0.83, "gap_between_the_same_states_in_r²SCAN_eV": 3.28, "gap_between_the_same_states_with_bare_exchange_eV": 10.7, "band_gap_with_spin_orbit_eV": 4.47, "least_direct_gap_with_spin_orbit_eV": 4.71}, "ground_state": {"method": "r²SCAN", "program": "dft", "energy_above_hull_meV_per_atom": 0, "band_gap_eV": 3.24, "magnetic_order": "none"}, "notes_on_the_results": {"notes": ["On 15 k-points, with the screening and the empty bands cut off at 100 eV, G₀W₀'s gap is an unconverged 4.08 eV. Extrapolating the mesh, from 8 and 15 points, changes that by 0.00 eV. Extrapolating the basis, by runs with harder PAW files and cutoffs of up to 260 eV on a coarser mesh, and by a remainder that is fitted to higher cutoffs in small cells, changes it by +0.40 eV. An edge lies between the mesh's points, where the correction is interpolated. The numerical error is about ±0.08 eV, mostly from the basis.", "Spin–orbit coupling changes r²SCAN's gap by under 0.02 eV."]}, "run_times": {"this_property": ["G₀W₀@r²SCAN quasiparticle energies with their ground state, 3 runs (22 atoms): from 41 s (4 k-points, 1,031 bands, 100 eV screening cutoff) to 75 s (4 k-points, 1,104 bands, 105 eV screening cutoff) on 4 vCPUs (AMD EPYC), summing to 3.1 min.", "G₀W₀@r²SCAN quasiparticle energies with their ground state, 2 runs (22 atoms): 29 s (15 k-points, 1,031 bands, 100 eV screening cutoff) and 68 s (4 k-points, 2,105 bands, 165 eV screening cutoff) on 16 vCPUs (AMD EPYC).", "G₀W₀@r²SCAN quasiparticle energies with their ground state (22 atoms, 4 k-points, 4,093 bands, 260 eV screening cutoff): 1.7 min on 60 vCPUs (Intel Xeon).", "r²SCAN single point with band energies, 2 runs (22 atoms, 36 k-points): 13 s (bands at 4 k-points) and 16 s (bands at 5 k-points) on 4 vCPUs.", "r²SCAN+SOC single point with band energies (22 atoms, 36 k-points, with a search for the band edges over many further k-points): 28 s on 16 vCPUs (AMD EPYC).", "Together these used 2.5 vCPU-hours."]}}